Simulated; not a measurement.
{"film": "amorphous In–Ga–Zn oxide (In:Ga:Zn = 1:1:4)", "defect": "two H in an oxygen vacancy", "method": "Plane-wave PAW DFT in VASP 6.6.1, with the potentials In_d, Ga_d_GW, Zn, O and H, at 450 eV, in a periodic amorphous cell of about 72 metal atoms, made self-consistent at the one k-point (¼, ¼, ¼). Each run begins with a rough one in PBEsol, which in a charged cell gives a BRMIX warning, as it starts from neutral atoms. Every run is a single point at a structure that r²SCAN relaxed in our DFT code, in a cell that a learned potential had quenched. A defect's structure is a minimum from a search about one site. It needn't be the lowest there, nor its charge the stable one. The cell has one defect for about 100 O, and a uniform background cancels any charge. Its O are matched to the perfect film's by the least movement, which also names any vacant site, and a distance from the defect is from the nearest of that site and its H. r²SCAN and LAK are meta-GGAs, and HSE06 is a screened hybrid. A quadrupole coupling, as NMR sees it, is C_Q = eQV_zz/h, where V_zz is the largest principal value in size of the electric field gradient at the nucleus, with the atoms at rest and no spin. η is that tensor's asymmetry, from 0 to 1, and near 1 the sign of C_Q means little. Q is 2.85783 for ²H, −25.58 for ¹⁷O, 772 for ¹¹⁵In, 107 for ⁷¹Ga and 122 for ⁶⁷Zn, in mb (Pyykkö, Mol. Phys. 116, 1328, 2018), the last good to 8%. The cores are frozen, so their polarisation is left out. The atoms described are any H, any hydroxyl's O, the nearest metal to any H on metal and, where electrons are trapped, the nearby metal or pair of metals whose spheres gain most s electrons in r²SCAN. Beside an H, those must also match the metals that hold the electrons in our DFT code. If that leaves no O or no metal, the most changed one is added, which is that within 4 Å whose 1s level the defect moves most, up or down. In, Ga and Zn count as bonded to O within 2.65, 2.35 and 2.5 Å, and to H within 2.45, 2.2 and 2.25, and H to O within 1.3.", "film's_making": "The film is modelled by 6 cubic, periodic and stoichiometric cells of 156 atoms, with no surface and no hydrogen of their own. A learned potential cooled each from a melt, at 10 K/ps from 1,900 to 700 K, at no pressure. 2 more of this film's cells were dropped for beginning to crystallise. r²SCAN relaxed the cells to zero pressure, though a cube keeps a shear stress of about 1 GPa, and aged them: it put a vacancy (neutral, and +2) or a proton at each O, or a hydride beside each metal atom, relaxed, undid that and relaxed again, and kept any form that was over 0.04 eV lower with no O–O or metal–metal bond. A wider search can still find lower ones. A sputtered or ALD film isn't made so, and its structure may differ.", "known_errors": "Against PySCF's r²SCAN with all electrons in 11 small molecules, the gradients at In, Ga and Zn were on average 10 to 12% too small with the usual potentials, and 2 to 4% with semicore ones, which free the next s and p shells. With either they were about 4% too small at O, and 3% too large at H. In four cells of amorphous InGaZnO₄, semicore potentials raised In's by 10%, Ga's by 9% and Zn's by 4%. No value here is corrected for that. In five defects' cells with the usual potentials, a cutoff of 600 eV or four k-points moved an element's in r²SCAN by under 1% on average. No larger cell was tried, and no second code has repeated a film.", "lab_check": "Against seven measured couplings of Zn, Ga and O in crystalline oxides and hydroxides, r²SCAN's median miss was 20%, which misses our bar of 15%, LAK's 20% and HSE06's 18%. r²SCAN's were 20 to 26% too small at three Ga, 43% at the one Zn, and up to 17% too large at three O. With semicore potentials, which we tried afterwards, its median miss was 18%. We found none at In or H, or in a film.", "series": "Quadrupole couplings: pairs of H in oxygen vacancies in amorphous In–Ga–Zn oxide (In:Ga:Zn = 1:1:4)", "cell": {"name": "cell 2, site 110", "atoms_with_no_defect": "In12 Ga12 Zn48 O84", "side_Å": 12.43, "film's_density_g/cm³": 5.7}, "charge": "0", "hydrogen_is": "two H on metals", "metals_about_the_vacant_site_in_the_perfect_film": "Zn4", "atoms_within_4_Å_of_the_defect_or_described_below,_by_their_numbers_in_this_cell,_xyz_in_Å": "the vacant site: 0.63 -1.21 -0.86; H 155: 0.00 0.00 0.00; H 156: -0.49 -1.71 -2.02; Zn 27: 0.58 -2.90 -1.65; Zn 66: 0.34 -1.21 1.09; Zn 68: -1.17 -0.25 -1.30; O 115: 1.57 -2.46 0.06; Zn 34: 2.72 -0.96 -0.58; In 7: -0.86 2.11 0.97; O 103: -2.14 1.45 -0.59; O 87: -0.58 0.91 -2.87; O 119: 1.31 2.13 1.21; O 72: 2.56 0.68 -1.62; O 102: -3.09 -1.06 -0.95; O 101: -0.51 -4.49 -1.25; O 117: -1.23 -2.32 1.27; O 83: -2.55 -1.61 -4.22; Zn 36: -1.39 -0.06 -4.43; Zn 41: -3.50 -2.07 -2.58; O 142: 0.94 -0.72 2.86; O 148: 1.92 -3.53 -2.85; O 112: -1.54 1.00 2.59; Zn 63: -1.77 -3.36 -4.47; O 75: 0.03 -2.79 -5.16; Zn 56: 2.28 0.75 2.36; Zn 40: 2.50 2.39 -0.44; Zn 60: -1.10 -4.12 0.53; Zn 44: -1.41 2.59 -2.05; O 76: 3.49 -0.05 1.00; O 90: 4.08 -1.68 -1.88; Ga 14: -2.99 -1.98 0.61; In 9: 1.48 1.34 -3.41; O 84: -0.58 3.72 -0.57; Zn 58: 2.61 -3.86 1.04; Zn 26: 1.09 -1.22 -5.47; Zn 38: 1.24 -4.17 -4.44; Zn 35: 3.60 -3.57 -2.02; O 130: -3.71 -4.03 -2.54", "about_this_form": ["The film doesn't go back once this defect is undone, so its changes include a lasting rearrangement."], "nuclei": [{"nucleus": "²H of atom 155", "is": "an H on metal", "neighbours_(and_how_many_O_each_metal_has)": "Zn at 1.66 Å (3 O), Zn at 1.77 Å (3 O); nearest O at 2.65 and 2.78 Å", "C_Q_MHz": {"r²SCAN": 0.051, "LAK": 0.052, "HSE06": 0.053}, "η": {"r²SCAN": 0.47, "LAK": 0.48, "HSE06": 0.47}}, {"nucleus": "²H of atom 156", "is": "an H on metal", "neighbours_(and_how_many_O_each_metal_has)": "Zn at 1.65 Å (3 O), Zn at 1.76 Å (3 O); nearest O at 2.75 and 2.88 Å", "C_Q_MHz": {"r²SCAN": 0.07, "LAK": 0.072, "HSE06": 0.073}, "η": {"r²SCAN": 0.18, "LAK": 0.18, "HSE06": 0.18}}, {"nucleus": "¹⁷O of atom 115", "is": "the most changed O within 4 Å", "neighbours_(and_how_many_O_each_metal_has)": "Zn at 1.99 Å (4 O), Zn at 2.00 Å (4 O), Zn at 2.02 Å (3 O), Zn at 2.03 Å (3 O)", "from_the_defect_Å": 1.81, "in_the_perfect_film": "Zn at 1.90 Å (4 O), Zn at 1.95 Å (4 O), Zn at 2.03 Å (4 O), Zn at 2.07 Å (4 O)", "moved_from_there_Å": 1.23, "in_the_perfect_film_in_r²SCAN": {"C_Q_MHz": -1.69, "η": 0.79}, "C_Q_MHz": {"r²SCAN": -2.32, "LAK": -2.31, "HSE06": -2.33}, "η": {"r²SCAN": 0.08, "LAK": 0.07, "HSE06": 0.08}}, {"nucleus": "⁶⁷Zn of atom 66", "is": "the nearest metal to an H on metal", "neighbours": "O at 1.93, 1.93 and 2.03 Å; H at 1.66 Å; nearest metal Zn at 2.92 Å", "from_the_defect_Å": 1.66, "in_the_perfect_film": "O at 1.92, 1.99, 2.02 and 2.03 Å; nearest metal Zn at 2.87 Å", "moved_from_there_Å": 0.48, "in_the_perfect_film_in_r²SCAN": {"C_Q_MHz": -20.2, "η": 0.47}, "C_Q_MHz": {"r²SCAN": 9.5, "LAK": 9.6, "HSE06": -9.9}, "η": {"r²SCAN": 0.98, "LAK": 0.99, "HSE06": 0.98}}, {"nucleus": "⁶⁷Zn of atom 27", "is": "the nearest metal to an H on metal", "neighbours": "O at 1.91, 1.96 and 2.02 Å; H at 1.65 Å; nearest metal Zn at 3.01 Å", "from_the_defect_Å": 1.65, "in_the_perfect_film": "O at 1.88, 1.97, 2.01 and 2.07 Å; nearest metal Zn at 2.70 Å", "moved_from_there_Å": 0.44, "in_the_perfect_film_in_r²SCAN": {"C_Q_MHz": 21.1, "η": 0.85}, "C_Q_MHz": {"r²SCAN": -13.3, "LAK": -13.4, "HSE06": -14.1}, "η": {"r²SCAN": 0.34, "LAK": 0.32, "HSE06": 0.33}}], "other_atoms_within_4_Å": {"columns": "the atom (and its neighbours), its distance from the defect in Å, C_Q in MHz in the perfect film in r²SCAN, the same here in r²SCAN, LAK and HSE06, and η here in r²SCAN", "rows": ["Zn 68 (3 O and 2 H, was 4 O) 1.76 24.6 10.9 10.9 10.9 0.87", "Zn 34 (4 O) 2.12 10.0 19.2 19.6 19.5 0.62", "In 7 (5 O) 2.48 -222 188 189 199 0.62", "O 103 (In2Zn2) 2.65 -2.14 -2.43 -2.28 -2.66 0.69", "O 87 (InZn3) 2.75 2.13 2.22 2.16 2.33 0.38", "O 119 (InZn3) 2.78 -2.38 -2.50 -2.41 -2.63 0.61", "O 72 (InZn3) 2.80 -2.56 -1.44 -1.37 -1.54 0.77", "O 102 (InGaZn2) 2.88 1.67 -2.43 -2.31 -2.53 0.16", "O 101 (GaZn2) 2.88 -4.30 -4.90 -4.61 -5.08 0.95", "O 117 (GaZn3) 2.92 -1.75 -1.03 -1.02 -1.07 0.50", "O 83 (Zn3) 3.01 -3.88 -3.44 -3.27 -3.56 0.68", "Zn 36 (4 O) 3.05 12.6 16.6 17.1 17.0 0.74", "Zn 41 (4 O) 3.08 16.2 14.4 14.7 14.8 0.33", "O 142 (InZn3) 3.10 -3.35 -2.52 -2.43 -2.65 0.72", "O 148 (Zn3) 3.14 4.63 4.46 4.03 4.65 0.39", "O 112 (In2Zn, was In3Zn) 3.18 -2.47 5.26 4.89 5.49 0.36", "Zn 63 (4 O) 3.22 -17.9 -19.7 -20.0 -20.5 0.57", "O 75 (Zn4) 3.36 3.03 3.15 2.98 3.24 0.43", "Zn 56 (4 O) 3.37 -21.5 -18.0 -18.3 -18.8 0.67", "Zn 40 (5 O, was 4 O) 3.49 16.2 16.5 16.8 16.5 0.48", "Zn 60 (4 O) 3.56 -22.0 28.1 28.7 28.6 0.06", "Zn 44 (4 O) 3.59 20.0 16.3 16.7 16.5 0.44", "O 76 (Zn4, was Zn3) 3.60 4.28 1.74 -1.68 1.80 0.97", "O 90 (Zn4) 3.63 -0.56 0.61 0.59 0.64 0.75", "Ga 14 (4 O) 3.64 -11.4 22.0 22.0 22.9 0.34", "In 9 (5 O) 3.70 -258 154 152 162 1.00", "O 84 (InZn3) 3.80 2.24 -2.85 -2.84 -2.84 0.72", "Zn 58 (4 O) 3.82 29.7 25.7 26.3 26.1 0.35", "Zn 26 (4 O) 3.83 -21.4 21.3 21.6 21.8 0.70", "Zn 38 (4 O) 3.87 34.2 34.1 34.6 34.9 0.89", "Zn 35 (4 O) 3.97 22.5 25.2 25.5 25.8 0.65", "O 130 (Ga2Zn) 4.00 4.89 5.18 4.92 5.31 0.10"]}, "run_times": ["r²SCAN ground state, with core levels and field gradients, in VASP, 2 runs (156 to 157 atoms): 566 to 633 s each on 16 vCPUs (AMD EPYC).", "LAK ground state, with core levels and field gradients, in VASP (157 atoms): 484 s on 16 vCPUs (Intel Xeon).", "HSE06 ground state, with core levels and field gradients, in VASP (157 atoms): 2,035 s on 16 vCPUs (Intel Xeon)."]}